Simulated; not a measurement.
{"formula": "SrCa2Au", "space_group": "Pnma", "property": "orbital make-up of the electronic states", "method": {"name": "r²SCAN, with Löwdin's projections of the states", "program": "our DFT code", "known_error": "In our tests on 61 crystals, our DFT code and VASP agreed within 0.05 eV on a centre and 1 point on a share nine times in ten, but another choice of orbitals often changes a share by 10 to 60% of itself, and typically moves a centre by 0.1 eV, or by 0.3 for an early metal's d and 0.7 for a metal's p."}, "notes": ["Our DFT code projects the states on free atoms' orbitals, made orthogonal by Löwdin's method, and our own script averages over energy, so counts and shares are approximate.", "The values leave out spin–orbit coupling."], "caution": "Some of these results are doubtful; see the notes after them.", "structure": {"cell": {"a": 8.056, "b": 10.205, "c": 6.848}, "sites": [["Sr", "4c", 0.0353, 0.25, 0.1362], ["Ca", "8d", 0.1701, 0.0668, 0.6591], ["Au", "4c", 0.3809, 0.25, 0.925]], "relaxed_in": "r²SCAN", "starting_structure": "a calculated one from the Alexandria database"}, "values": {"filled_shells": null, "shares_at_the_fermi_level_percent": null}, "ground_state": {"method": "r²SCAN", "program": "our DFT code", "energy_above_hull_meV_per_atom": 21, "magnetic_order": "ferromagnetic"}, "notes_on_the_results": {"notes": ["A run for this analysis departs from the ground state's: a moment differs by 0.33 μB. So one of the two isn't converged, or they are in different states. For that reason its figures, which follow, don't count as the crystal's values. Filled states per atom, of the shells that this analysis covers, with their centre, and in brackets their mean energies around the 10% and the 90% mark: Au 5d, 9.9 electrons at −4.79 eV (−4.96 to −4.65). Energies are from the Fermi level, and states are counted down to −12 eV. A shell may have gaps between its marks, and a little weight in a distant band can pull either one far out.", "A run for this analysis departs from the ground state's: a moment differs by 0.33 μB. So one of the two isn't converged, or they are in different states. For that reason its figures, which follow, don't count as the crystal's values. States at the Fermi level, per eV and per atom of each element: Sr 4d 0.805, Ca 3d 0.546 and Au 5d 0.031. So the states there are 26% Sr 4d, 35% Ca 3d, 1% Au 5d and 38% in other orbitals. The d shells of Sr and Ca are wide enough to take in part of their neighbours' states, so their shares can be too high. All the states, of both spins, per eV and atom: 0.773 at the Fermi level. Below it they average 0.736 over 0.3 eV and 0.509 over 1.5 eV, and above it 1.028 and 1.153. Within 1.5 eV of the Fermi level, and averaged over about 0.1 eV, that density is highest (1.45) at +0.50 eV. It is lowest (0.33) at −1.00 eV.", "The remaining notes are on the crystal's structure and ground state.", "DFT often gives a metal weak moments that the real one lacks, so this one's may not be real.", "The moments vanish in a run with spin–orbit coupling, so the magnetic order that is given may exist only without it."]}, "run_times": {"this_property": ["Our DFT code, r²SCAN single point with density of states, 8 runs (16 atoms, 560-point k-mesh for the density of states, spin-polarised): from 3.7 min to 8.8 min (both of those: 100 k-points) on 16 vCPUs (Intel Xeon), summing to 56 min.", "Of these, the runs added for the analysis of the shells (methods run: r²SCAN) used 6.8 vCPU-hours.", "Of these, the runs added for the analysis of the Fermi level (methods run: r²SCAN) used 8.2 vCPU-hours.", "A calculation may also rest on runs that weren't added for it."]}}